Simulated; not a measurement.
{"formula": "KHg2InBr8", "space_group": "P-1", "property": "orbital make-up of the electronic states", "method": {"name": "r²SCAN+rVV10, with Löwdin's projections of the states", "program": "our DFT code", "known_error": "In our tests on 61 crystals, our DFT code and VASP agreed within 0.05 eV on a centre and 1 point on a share nine times in ten, but another choice of orbitals often changes a share by 10 to 60% of itself, and typically moves a centre by 0.1 eV, or by 0.3 for an early metal's d and 0.7 for a metal's p."}, "notes": ["Our DFT code projects the states on free atoms' orbitals, made orthogonal by Löwdin's method, and our own script averages over energy, so counts and shares are approximate.", "A shell's centre is the mean energy of the middle 80% of its filled states, over all its element's atoms, and its marks are the means around their 10% and 90% points. Its count includes its share of the bonds, so a formally empty shell has one too.", "Energies are from the valence-band top, and states are counted down to −17 eV. A shell may have gaps between its marks, so its centre is a mean and needn't be a level. Weight in a distant band can pull a mark far out, and the centre too.", "The shares of the highest filled and the lowest empty state are means over any states that are degenerate with them. Those within 0.3 eV can differ, since a flatter band nearby can outweigh that state.", "These states are calculated without spin–orbit coupling, which would split Br 4p, Hg 5d and In 5p.", "The remaining notes are on the crystal's structure and ground state.", "The gap of a halide in r²SCAN+rVV10 is typically 25 to 35% too narrow, by our tests."], "caution": "Some of these results are doubtful; see the notes after them.", "values": {"filled_shells": {"K 3p": {"electrons_per_atom": 6.0, "centre_eV": -11.89, "lower_mark_eV": -11.9, "upper_mark_eV": -11.8}, "Hg 5d": {"electrons_per_atom": 10.0, "centre_eV": -5.65, "lower_mark_eV": -6.1, "upper_mark_eV": -4.5}, "In 5s": {"electrons_per_atom": 0.9, "centre_eV": -5.66, "lower_mark_eV": -13.8, "upper_mark_eV": -4.3}, "In 5p": {"electrons_per_atom": 1.5, "centre_eV": null, "lower_mark_eV": null, "upper_mark_eV": -1.9}, "Br 4p": {"electrons_per_atom": 5.5, "centre_eV": -1.39, "lower_mark_eV": -3.7, "upper_mark_eV": -0.3}}, "shares_within_0.3_eV_of_the_valence_band_top_percent": {"Br 4p": 95, "Hg 5d": 4, "the rest": 1}, "shares_within_0.3_eV_of_the_conduction_band_bottom_percent": {"Br 4p": 36, "In 5s": 4, "Hg 5d": 2, "the rest": 57}, "shares_of_the_highest_filled_state_percent": {"Br 4p": 94, "Hg 5d": 5, "the rest": 1}, "shares_of_the_lowest_empty_state_percent": {"Br 4p": 33, "In 5s": 6, "Hg 5d": 2, "the rest": 59}}, "structure": {"cell": {"a": 6.767, "b": 6.944, "c": 9.066, "alpha": 111.82, "beta": 91.38, "gamma": 99.92}, "sites": [["K", "1a", 0, 0, 0], ["Hg", "2i", 0.4926, 0.2447, 0.7892], ["In", "1b", 0, 0, 0.5], ["Br", "2i", 0.0889, 0.716, 0.2159], ["Br", "2i", 0.1618, 0.8103, 0.6564], ["Br", "2i", 0.3645, 0.2559, 0.5251], ["Br", "2i", 0.463, 0.2722, 0.0748]], "relaxed_in": "r²SCAN+rVV10", "starting_structure": "a calculated one from the Alexandria database"}, "ground_state": {"method": "r²SCAN+rVV10", "program": "our DFT code", "energy_above_hull_meV_per_atom": 35, "magnetic_order": "none"}, "notes_on_the_results": {"notes": ["Part of In 5p lies far down, among the s bands, which pull its lower mark down to −14.1 eV, and can pull its centre too, which comes out at −6.40 eV, so neither is given as a value.", "The highest energy at which K 3p holds most of the states is −11.81 eV, and the next band begins 5.55 eV above that.", "The rest of the states lies in shells that aren't named, such as most elements' outer s, or in no orbital, as between the atoms. At the conduction-band bottom it is so large that the named shells are a poor description. Most metals' empty p shells aren't projected on, so their neighbours' counts and shares take in part of that weight.", "The remaining notes are on the crystal's structure and ground state.", "The crystal's relaxation moved far from the starting structure."]}, "run_times": {"this_property": ["Our DFT code, r²SCAN+rVV10 single point with density of states (12 atoms, 48 k-points, 567-point k-mesh for the density of states): 84 s on 16 vCPUs (Intel Xeon)."]}}